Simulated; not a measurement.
{"formula": "PdTe2Se4I2", "space_group": "P-1", "property": "electric field gradients and quadrupole couplings", "method": {"name": "r²SCAN+rVV10", "program": "dft", "known_error": "In our tests on 74 crystals, 83 quadrupole couplings of various elements lay typically 10% from the measured ones, and within 25% four times in five, though small ones can be far off."}, "notes": ["The gradients are for atoms at rest. Vzz is the tensor's principal value of largest size. A coupling is the size of eQVzz/h, for the isotope's tabulated quadrupole moment Q (Stone, IAEA, INDC(NDS)-0833, 2021). A site's number counts its element's sites in the structure's order.", "Spin–orbit coupling is left out, which can move the gradients at and beside Te and I. In our tests it moved some heavy elements' by next to nothing, and Bi's in Bi₂Se₃ by over half.", "The remaining notes are on the crystal's structure and ground state.", "Without spin–orbit coupling, a narrow gap in r²SCAN+rVV10 of a compound of Sb, Te, Hg or Tl can be too wide as well as too narrow."], "caution": "The crystal's structure or ground state is in some doubt; see the notes after the results.", "structure": {"cell": {"a": 4.576, "b": 7.963, "c": 8.562, "alpha": 65.32, "beta": 87.27, "gamma": 80.73}, "sites": [["Pd", "1a", 0, 0, 0], ["Te", "2i", 0.1846, 0.7291, 0.2883], ["Se", "2i", 0.0569, 0.5209, 0.7544], ["Se", "2i", 0.1602, 0.2129, 0.4865], ["I", "2i", 0.4126, 0.8294, 0.8668]], "relaxed_in": "r²SCAN+rVV10", "starting_structure": "a calculated one, made by putting other elements into a structure from the Materials Project or the Crystallography Open Database and relaxing it with the learned potential PET-OMat"}, "values": {"sites": {"Pd": {"Vzz_1e21_V_per_m2": null}, "Te": {"Vzz_1e21_V_per_m2": -60.3, "asymmetry": 0.33}, "Se1": {"Vzz_1e21_V_per_m2": -58.2, "asymmetry": 0.3}, "Se2": {"Vzz_1e21_V_per_m2": -59.0, "asymmetry": 0.36}, "I": {"Vzz_1e21_V_per_m2": 50.3, "asymmetry": 0.08, "Vzz_axis": "towards a neighbouring Pd", "isotope": "127I", "quadrupole_coupling_size_MHz": 837, "highest_NQR_line_MHz": 251}}}, "ground_state": {"method": "r²SCAN+rVV10", "program": "dft", "energy_above_hull_meV_per_atom": 23, "magnetic_order": "none"}, "notes_on_the_results": {"notes": ["In 10²¹ V/m², Vzz comes out as −9.58 (asymmetry 0.12) at Pd. That isn't given as a value, since it's what is left of large parts that cancel, on which our codes have disagreed.", "By Löwdin's projections, I's p orbital along the axis of Vzz holds 1.54 electrons, and the two across it 1.87 each on average. These counts move charge from anions to cations, so they compare only between sites with like neighbours, and to about 0.03 electron. In our tests such counts followed large changes of a gradient, but not always those of about 10%.", "The remaining notes are on the crystal's structure and ground state.", "The crystal's relaxation moved far from the starting structure."]}, "run_times": {"this_property": ["r²SCAN+rVV10 single point with electric field gradients (9 atoms, 160 k-points): 18 s on 16 vCPUs (AMD EPYC).", "r²SCAN+rVV10 single point (9 atoms, 160 k-points): 30 s on 16 vCPUs (Intel Xeon).", "Together these used 13 vCPU-minutes."]}}